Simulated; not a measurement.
{"formula": "AlTi2V2N3", "space_group": "P6_3/mmc", "property": "Bader charges", "method": {"name": "r²SCAN, with Bader's analysis of the density", "program": "our DFT code", "known_error": "In our tests on over 100 crystals, our DFT code's and VASP's mean charges of an element differed by 0.01 e in the median, and by about 0.3 e at most, in perchlorates, where our DFT code's match a calculation with all the electrons."}, "notes": ["A Bader charge is not an oxidation state: in a salt it's usually smaller, and in an alloy it also counts how the atoms share the space.", "Our own script averages the atoms' charges, and gives any maximum of the density on a bond between two like atoms of a non-metal or metalloid to those atoms.", "Electrons between the atoms, as in an electride, count as an atom's unless the density has a maximum there.", "The remaining notes are on the crystal's structure and ground state.", "r²SCAN can give a metal moments that are too large, or that the real one lacks, and can choose the wrong order."], "caution": "The crystal's structure or ground state is in some doubt; see the notes after the results.", "structure": {"cell": {"a": 2.946, "c": 22.895}, "sites": [["Al", "2c", "1/3", "2/3", 0.25], ["Ti", "4f", "1/3", "2/3", 0.0557], ["V", "4e", 0, 0, 0.1548], ["N", "2a", 0, 0, 0], ["N", "4f", "1/3", "2/3", 0.6078]], "relaxed_in": "r²SCAN", "starting_structure": "a calculated one, made by putting other elements into a structure from the Materials Project or the Crystallography Open Database and relaxing it with the learned potential PET-OMat"}, "values": {"mean_charges_e": {"Al": -0.26, "Ti": 1.82, "V": 1.0, "N": -1.79}, "mean_basin_volumes_Å3": {"Al": 17.4, "Ti": 7.5, "V": 10.9, "N": 10.6}}, "ground_state": {"method": "r²SCAN", "program": "our DFT code", "energy_above_hull_meV_per_atom": 11, "magnetic_order": "antiferromagnetic"}, "notes_on_the_results": {"notes": ["The remaining notes are on the crystal's structure and ground state.", "In its magnetic order, a distortion shifts atoms by up to 0.02 Å, which is averaged out in the structure that is given."]}, "run_times": {"this_property": ["Our DFT code, r²SCAN single point with Bader charges (32 atoms, 280 k-points, spin-polarised): 80 s on 16 vCPUs (AMD EPYC)."]}}